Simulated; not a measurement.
{"formula": "TaMnFeGe", "space_group": "F-43m", "property": "relaxed structure and formation energy", "method": {"name": "r²SCAN", "program": "dft", "known_error": "On alloys and other crystals with few anions or none in our tests, it missed measured formation enthalpies by 0.05 eV per atom and volumes by 1.5% on average. Its competing phases and elements may have used one too. Put on one zero, their energies agreed within 0.13 meV per atom in nine of ten, but about one magnetic run in fifty ended in another state."}, "notes": ["A learned potential took the relaxation's first steps, and DFT finished it. No distortion of lower symmetry was looked for, except any that an order of spins or orbitals brings, so the crystal may be unstable against one.", "The values with spin–orbit coupling rest on a further run, with no atom moved. All the others leave it out.", "The hull is built from a list of measured and predicted phases of these elements, in the same method. Most of those were relaxed by a learned potential and then loosely by DFT, which in a few left the potential's cell as it was.", "In our tests the cohesive energies of 22 transition metals missed by 0.4 eV per atom on average, and a compound carries its elements' errors in proportion.", "Our list of phases has no other structure of this formula, so none was compared.", "r²SCAN puts the magnetic metals Cr, Fe and Co too low in energy beside many of their compounds, so one that has been made can seem unstable, most of all where that element is among its competing phases. In our tests, the formation energies of CoSb, Co₂P, Zr₂Co, HfCo₂, FeGe, FeSi and Cr₃Si lay about 0.1 to 0.2 eV per atom above measured ones, but those of Pt's alloys with Cr or Fe (CrPt₃, FePt, FePt₃ and Fe₃Pt) lay about as far below.", "In an intermetallic compound, boride, carbide or silicide of a transition metal, the gap in r²SCAN can be too wide as well as too narrow."], "caution": "Some of these results are doubtful; see the notes after them.", "structure": {"cell": {"a": 5.872}, "sites": [["Ta", "4a", 0, 0, 0], ["Mn", "4c", 0.25, 0.25, 0.25], ["Fe", "4d", 0.75, 0.75, 0.75], ["Ge", "4b", 0.5, 0.5, 0.5]], "relaxed_in": "r²SCAN", "before_relaxation": {"source": "a calculated one from the Open Quantum Materials Database", "space_group": "F-43m", "cell": {"a": 5.923}, "sites": [["Ta", "4a", 0, 0, 0], ["Mn", "4c", 0.25, 0.25, 0.25], ["Fe", "4d", 0.75, 0.75, 0.75], ["Ge", "4b", 0.5, 0.5, 0.5]]}}, "values": {"formation_energy_eV_per_atom": -0.082, "energy_above_hull_meV_per_atom": 171, "cohesive_energy_eV_per_atom": 5.01, "band_gap_eV": 0.59, "gap_is_direct": false, "least_direct_gap_eV": 0.76, "density_g_per_cm3": 11.95, "volume_Å3_per_atom": 12.66, "magnetic_order": "none", "list_of_orders": [{"order": "spins opposed in 1/3 of the Fe–Mn pairs at 3.03 Å and 2/3 of the Mn–Mn pairs at 4.29 Å (2.4 μB on Mn and 2.1 μB on Fe)", "energy_meV_per_magnetic_atom": -53}, {"order": "spins opposed in 1/4 of the Fe–Mn pairs at 3.03 Å and half of the Mn–Mn pairs at 4.29 Å (1.9 to 3.0 μB on Mn and 2.3 μB on Fe)", "energy_meV_per_magnetic_atom": -4.2}, {"order": "parallel spins on Mn and Fe with Ta opposed (2.9 μB on Mn and 2.4 μB on Fe)", "energy_meV_per_magnetic_atom": 0}, {"order": "Fe opposed to Mn (spins opposed in all of the Fe–Mn pairs at 3.03 Å and none of the Mn–Mn pairs at 4.29 Å) (0.4 μB on Mn and 0.5 μB on Fe)", "energy_meV_per_magnetic_atom": 8.4}], "formation_energy_with_spin_orbit_eV_per_atom": -0.085, "band_gap_with_spin_orbit_eV": 0.52, "least_direct_gap_with_spin_orbit_eV": 0.72, "dimensions_of_bonding": 3, "is_polar": false, "nearest_neighbours_Å": {"Mn–Ge": 2.54, "Ta–Fe": 2.54, "Ta–Mn": 2.54}, "neighbours": {"Ta": "4 Mn at 2.54 Å, 4 Fe at 2.54 Å and 6 Ge at 2.94 Å", "Mn": "4 Ge at 2.54 Å, 4 Ta at 2.54 Å and 6 Fe at 2.94 Å", "Fe": "4 Ta at 2.54 Å, 4 Ge at 2.54 Å and 6 Mn at 2.94 Å", "Ge": "4 Mn at 2.54 Å, 4 Fe at 2.54 Å and 6 Ta at 2.94 Å"}, "lowest_mixture_of_other_formulas": [{"formula": "TaMnGe", "space_group": "P-62m", "share_of_atoms": 0.607, "formation_energy_eV_per_atom": -0.337, "structure_is_from": "the Materials Project"}, {"formula": "Fe15Ge", "space_group": "Cmmm", "share_of_atoms": 0.191, "formation_energy_eV_per_atom": -0.034, "structure_is_by_analogy": true}, {"formula": "Ta2Fe3Ge", "space_group": "P6_3/mmc", "share_of_atoms": 0.143, "formation_energy_eV_per_atom": -0.239, "structure_is_from": "Alexandria"}, {"formula": "Mn4Ge", "space_group": "I4/m", "share_of_atoms": 0.059, "formation_energy_eV_per_atom": -0.132, "structure_is_from": "our own calculations"}], "energy_above_that_mixture_meV_per_atom": 171}, "notes_on_the_results": {"notes": ["With a gap as narrow as this crystal's, r²SCAN can put the wrong valley lowest, as it does in Ge.", "The formation energy is relative to bcc Ta, antiferromagnetic δ-Mn (lower in r²SCAN than its usual form), ferromagnetic bcc Fe and diamond Ge.", "This is the lowest state found from ten collinear starts. The list's distances and energies, per Mn or Fe atom, are from rougher runs with fewer k-points, on the structure relaxed from parallel spins. With the two compared states relaxed and with the full k-points, this state lies 155 meV per Mn or Fe atom below the state whose large Mn and Fe spins are parallel. The list leaves out further states, from +9.9 up. In the list, the states at −53, −4.2 and 0 are metals.", "The band gap is indirect, from Γ to X. The least direct gap lies at Γ."]}, "run_times": {"relaxation_and_ground_state": ["The learned potential PET-OMat, first guess at the structure, which DFT may not use (4 atoms): 7 s on 4 vCPUs (Intel Xeon).", "r²SCAN single point, 2 runs (4 atoms, spin-polarised): 8 s (6×6×6 k-mesh) and 9 s (8×8×8 k-mesh, light settings) on 4 vCPUs (AMD EPYC).", "r²SCAN relaxation, 4 runs (4 atoms): from 8 s (9×9×9 k-mesh, 5 steps) to 14 s (7×7×7 k-mesh, spin-polarised, 6 steps) on 4 vCPUs (AMD EPYC), summing to 47 s.", "r²SCAN relaxation, 4 runs (spin-polarised): from 14 s (4 atoms, 16×16×16 k-mesh, 5 steps) to 25 s (8 atoms, 360 k-points, 7 steps) on 16 vCPUs (AMD EPYC), summing to 77 s.", "r²SCAN single point, 13 runs: from 5 s (4 atoms, 8×8×8 k-mesh, light settings) to 43 s (8 atoms, 768 k-points, spin-polarised) on 4 vCPUs (AMD EPYC), summing to 3.8 min.", "r²SCAN single point with band energies, 2 runs (4 atoms, 432 k-points): 5 s (bands at 11 k-points) and 9 s (bands at 97 k-points) on 4 vCPUs (AMD EPYC).", "r²SCAN+SOC single point with band energies (4 atoms, 6×6×6 k-mesh, bands at 8 k-points): 10 s on 4 vCPUs (AMD EPYC).", "Together these used 42 vCPU-minutes."]}}